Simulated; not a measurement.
{"material": "amorphous SiO₂/largely crystalline HfO₂ with an oxide layer of Be", "family": "dipole layers between amorphous silica and largely crystalline hafnia", "design": {"dopant": "Be", "codopant": null, "share": 50}, "added_cations_1e14_per_cm2": {"Be": 7.26}, "method": "Learned potentials made this structure. NEP89 quenched the two films, and PET-MAD relaxed them, and then, with every mass set to 25 u, melted the middle of the stack at 5000 K, held it at 3200 K for 4.5 ps, cooled it to 1400 K in 9 ps and then to 100 K, and relaxed it. r²SCAN at 500 eV (PAW, Γ point, dipole correction) then relaxed it for up to 12 steps, towards 0.12 eV/Å. Atoms tagged 0 stayed where the potentials put them, and those tagged 2 moved as one body. The undoped stacks' and crystalline oxides' values were calculated beforehand in the DFT code, with the same PAW files. A threshold shift is the vacuum step of a blank, which is the same stack with a layer of HfO₂, less this stack's.", "check_against_measurements": "This method missed its check: for six elements, differences between mean shifts were 0.32 V off, where 0.25 was allowed and predicting no change gives 0.44. That supports a large change's direction, and not its size. The other quantities are unchecked. No measured shift was compared for Be.", "limits": "There is no silicon channel, gate metal or fixed charge, and the layer was put at the interface by hand. The potentials have no explicit long-range electrostatics. PET-MAD's energies favour large dipoles more than r²SCAN's do, so it probably exaggerates differences between layers. The slab's free faces can set its gap. The melt's height is fixed by an assumed volume for each oxide, which the added thickness mostly repeats.", "note": "This is one small glass. Its step scatters from glass to glass by 0.6 to 1.2 V, depending on the layer, so only the mean of many is a prediction. A state's shares are as the DFT code divides it among the atoms, and another division would give other shares.", "zero_of_the_shifts": "The blank only adds HfO₂ to HfO₂, which should shift nothing, yet its vacuum step lies 0.26 ± 0.05 V from that of the stack with no layer, for an unknown cause. So the zero of these shifts is unsure by about that much, and those from the blank were mostly more negative than the measured ones.", "threshold_shift_of_all_cells_V": {"mean": 0.151, "standard_error": 0.078, "cells": 127, "mean_from_the_stack_with_no_layer": 0.411}, "r2SCAN": {"vacuum_step_hafnia_less_silica_eV": -0.514, "slab_gap_eV": 3.347, "highest_filled_state_shares": {"O": 0.94, "Si": 0.02, "Hf": 0.01, "Be": 0.03}, "lowest_empty_state_shares": {"O": 0.5, "Si": 0.49, "Hf": 0.0, "Be": 0.01}, "threshold_shift_V": -0.462, "largest_force_left_eV_per_angstrom": 0.052, "dopants": {"Be": {"effective_coordination_number": 3.37, "oxygen_bond_angstrom": 1.591, "share_of_its_oxygens_on_Si": 0.5, "share_of_its_oxygens_on_Hf": 0.68}}, "Si_O_Si_bridges": 38, "oxygens_on_one_Si": 18, "O_O_bonds": 0}, "structure_from_the_learned_potentials": {"cell_angstrom": [10.5, 10.5, 28.0], "elements": "O O O O O O Si O Si Si Si O O O O O Si Si Si O O O O O O Si Si Si O O O Si O O O O Si O O O O Si O O O O Si Si O O Si Si O O Si O O O O O Si Si Si Si O O O Si O O O Si O O Hf O O Hf O Hf O O O Hf O Hf O O O O Hf O Hf Hf Hf Hf O O O O O O Hf O O O Hf O Hf O O O O Hf O O Hf Hf O O O Hf O O Hf O Hf O O O Hf Hf O O O Hf Hf O O O O Hf O O O Be O O Be Be O O Be O O O Be Be Be Be", "tags": "1011100110110100010100100110001000010111100100001000111100111110010101012111221222212211122121112112112221111211222212122112211221112212211122211111111111111111", "positions_angstrom": [[7.8, 2.494, 10.152], [5.072, 6.774, 6.684], [5.806, 5.789, 10.083], [5.559, 9.151, 13.443], [9.217, 9.182, 12.327], [7.881, 7.636, 6.347], [1.552, 8.604, 6.689], [3.994, 4.314, 13.242], [4.175, 5.978, 9.889], [4.148, 9.952, 6.522], [8.556, 2.878, 11.546], [4.326, 7.624, 9.731], [2.979, 3.093, 6.591], [8.386, 0.85, 14.562], [3.766, 5.393, 8.414], [9.77, 1.144, 8.779], [4.413, 2.364, 6.823], [3.772, 1.37, 11.843], [8.202, 1.289, 9.182], [3.272, 5.657, 11.173], [1.189, 4.68, 8.173], [5.832, 3.13, 6.515], [9.317, 1.31, 12.054], [2.469, 7.542, 7.554], [9.342, 5.638, 5.626], [9.048, 8.126, 13.596], [9.677, 1.362, 13.811], [9.357, 4.074, 6.072], [6.7, 7.83, 8.538], [0.802, 9.751, 7.553], [0.466, 5.912, 10.53], [0.252, 5.694, 9.034], [4.373, 0.968, 5.974], [9.897, 6.681, 8.034], [2.63, 5.498, 6.091], [6.566, 8.132, 11.201], [3.447, 0.871, 8.976], [9.722, 3.854, 11.165], [0.282, 10.049, 10.29], [5.052, 6.666, 12.858], [7.604, 7.403, 13.416], [7.42, 2.819, 6.795], [1.883, 1.278, 8.793], [2.491, 6.563, 13.662], [0.444, 3.66, 5.984], [4.423, 2.023, 8.411], [1.805, 4.212, 6.716], [0.62, 0.262, 8.792], [5.199, 1.986, 12.232], [3.784, 10.035, 8.114], [9.432, 7.019, 6.493], [6.34, 7.835, 6.961], [2.638, 2.465, 11.718], [1.27, 4.384, 12.802], [5.958, 7.443, 9.911], [10.283, 7.059, 13.476], [8.34, 2.939, 5.386], [7.462, 1.465, 7.728], [3.841, 0.492, 10.474], [10.076, 2.832, 14.24], [3.66, 5.838, 12.781], [6.176, 7.856, 12.781], [1.032, 6.565, 14.423], [3.541, 6.37, 7.139], [8.438, 3.956, 7.47], [8.125, 10.443, 10.146], [2.795, 9.296, 5.817], [5.496, 4.517, 16.622], [5.598, 9.187, 6.397], [7.573, 3.299, 12.717], [0.24, 7.899, 5.95], [9.401, 10.268, 11.175], [7.82, 3.131, 20.595], [1.36, 8.494, 18.281], [10.293, 8.444, 16.927], [4.243, 9.794, 17.198], [7.819, 10.132, 20.596], [3.981, 1.377, 21.093], [9.051, 1.385, 18.98], [1.316, 6.626, 22.188], [7.864, 1.379, 22.553], [10.348, 6.628, 20.794], [10.347, 3.128, 20.796], [5.284, 1.129, 16.957], [2.611, 4.877, 22.564], [1.316, 3.126, 22.188], [3.929, 7.36, 16.928], [3.779, 8.418, 19.106], [9.202, 10.251, 17.046], [7.863, 4.878, 22.551], [6.57, 3.125, 22.182], [3.871, 4.094, 16.585], [9.233, 4.877, 21.08], [2.766, 3.045, 18.331], [10.173, 4.833, 17.001], [7.646, 10.015, 18.396], [0.17, 1.376, 22.608], [6.191, 5.604, 17.638], [3.154, 1.649, 16.599], [5.424, 1.376, 22.614], [3.276, 9.367, 14.894], [6.415, 8.337, 18.304], [1.316, 10.125, 22.188], [0.169, 4.878, 22.61], [2.57, 6.63, 20.606], [9.089, 6.656, 16.924], [7.704, 2.942, 18.517], [8.743, 4.837, 18.862], [2.525, 10.202, 18.426], [10.346, 10.126, 20.797], [5.037, 2.078, 15.097], [6.058, 3.121, 17.348], [5.094, 10.126, 20.801], [6.57, 6.625, 22.182], [2.611, 1.38, 22.565], [5.423, 8.375, 22.613], [2.668, 6.707, 18.437], [9.234, 1.377, 21.081], [3.523, 4.879, 18.993], [2.568, 3.131, 20.605], [7.821, 6.63, 20.595], [7.69, 6.68, 18.425], [3.917, 1.411, 18.925], [2.611, 8.379, 22.562], [3.983, 8.376, 21.091], [9.037, 8.829, 15.07], [2.189, 0.632, 14.818], [5.423, 4.876, 22.613], [7.862, 8.378, 22.55], [1.184, 10.47, 16.605], [10.436, 1.474, 17.452], [5.798, 3.262, 13.631], [0.169, 8.375, 22.61], [5.094, 3.126, 20.801], [1.074, 7.604, 15.661], [6.57, 10.125, 22.183], [9.234, 8.376, 21.08], [1.334, 1.318, 18.846], [6.545, 1.177, 18.661], [8.988, 8.372, 18.862], [5.095, 6.625, 20.799], [3.981, 4.876, 21.092], [2.568, 10.132, 20.606], [1.03, 3.255, 17.284], [3.364, 0.324, 13.054], [3.53, 2.863, 15.551], [6.8, 10.38, 16.46], [0.988, 5.782, 18.05], [4.853, 8.389, 17.936], [3.73, 8.656, 16.126], [2.334, 2.718, 14.454], [0.591, 5.118, 15.146], [8.184, 10.216, 15.561], [9.028, 3.026, 17.009], [6.071, 4.638, 15.142], [0.478, 0.398, 13.919], [0.772, 3.782, 14.163], [0.392, 4.684, 11.616], [4.189, 9.666, 13.68], [2.536, 3.419, 12.901]]}, "structure_after_r2SCAN": {"cell_angstrom": [10.5, 10.5, 28.0], "elements": "O O O O O O Si O Si Si Si O O O O O Si Si Si O O O O O O Si Si Si O O O Si O O O O Si O O O O Si O O O O Si Si O O Si Si O O Si O O O O O Si Si Si Si O O O Si O O O Si O O Hf O O Hf O Hf O O O Hf O Hf O O O O Hf O Hf Hf Hf Hf O O O O O O Hf O O O Hf O Hf O O O O Hf O O Hf Hf O O O Hf O O Hf O Hf O O O Hf Hf O O O Hf Hf O O O O Hf O O O Be O O Be Be O O Be O O O Be Be Be Be", "tags": "1011100110110100010100100110001000010111100100001000111100111110010101012111221222212211122121112112112221111211222212122112211221112212211122211111111111111111", "positions_angstrom": [[7.855, 2.527, 10.126], [5.072, 6.774, 6.684], [5.84, 5.783, 10.06], [5.699, 9.179, 13.419], [9.27, 9.192, 12.292], [7.881, 7.636, 6.347], [1.552, 8.604, 6.689], [4.111, 4.331, 13.175], [4.21, 5.98, 9.871], [4.148, 9.952, 6.522], [8.68, 2.911, 11.479], [4.36, 7.624, 9.73], [2.979, 3.093, 6.591], [8.53, 0.856, 14.457], [3.766, 5.393, 8.414], [9.77, 1.144, 8.779], [4.413, 2.364, 6.823], [3.923, 1.41, 11.774], [8.202, 1.289, 9.182], [3.325, 5.667, 11.156], [1.189, 4.68, 8.173], [5.832, 3.13, 6.515], [9.416, 1.337, 11.979], [2.469, 7.542, 7.554], [9.342, 5.638, 5.626], [9.145, 8.121, 13.545], [9.825, 1.376, 13.726], [9.357, 4.074, 6.072], [6.7, 7.83, 8.538], [0.802, 9.751, 7.553], [0.544, 5.971, 10.511], [0.252, 5.694, 9.034], [4.373, 0.968, 5.974], [9.897, 6.681, 8.034], [2.63, 5.498, 6.091], [6.637, 8.132, 11.176], [3.447, 0.871, 8.976], [9.865, 3.847, 11.037], [0.299, 10.028, 10.262], [5.14, 6.694, 12.818], [7.706, 7.383, 13.373], [7.42, 2.819, 6.795], [1.883, 1.278, 8.793], [2.595, 6.585, 13.614], [0.444, 3.66, 5.984], [4.423, 2.023, 8.411], [1.805, 4.212, 6.716], [0.62, 0.262, 8.792], [5.364, 2.038, 12.096], [3.784, 10.035, 8.114], [9.432, 7.019, 6.493], [6.34, 7.835, 6.961], [2.792, 2.504, 11.622], [1.391, 4.398, 12.719], [5.988, 7.437, 9.915], [10.388, 7.071, 13.404], [8.34, 2.939, 5.386], [7.462, 1.465, 7.728], [3.903, 0.468, 10.447], [10.229, 2.839, 14.163], [3.756, 5.857, 12.745], [6.279, 7.864, 12.763], [1.135, 6.584, 14.357], [3.541, 6.37, 7.139], [8.438, 3.956, 7.47], [8.128, 10.452, 10.15], [2.795, 9.296, 5.817], [5.625, 4.548, 16.506], [5.598, 9.187, 6.397], [7.74, 3.368, 12.668], [0.24, 7.899, 5.95], [9.429, 10.281, 11.149], [7.973, 3.166, 20.463], [1.511, 8.533, 18.176], [10.421, 8.475, 16.849], [4.388, 9.816, 17.057], [7.972, 10.168, 20.463], [4.134, 1.413, 20.96], [9.197, 1.434, 18.854], [1.469, 6.662, 22.055], [8.016, 1.415, 22.42], [10.501, 6.664, 20.661], [10.5, 3.164, 20.663], [5.423, 1.159, 16.842], [2.763, 4.912, 22.431], [1.469, 3.162, 22.056], [4.09, 7.377, 16.795], [3.938, 8.451, 18.97], [9.344, 10.297, 16.936], [8.016, 4.914, 22.418], [6.723, 3.161, 22.05], [4.007, 4.119, 16.463], [9.386, 4.913, 20.948], [2.906, 3.083, 18.213], [10.312, 4.865, 16.919], [7.782, 10.05, 18.277], [0.323, 1.412, 22.476], [6.334, 5.614, 17.533], [3.292, 1.676, 16.473], [5.577, 1.411, 22.481], [3.364, 9.356, 14.777], [6.559, 8.368, 18.172], [1.469, 10.161, 22.056], [0.322, 4.914, 22.477], [2.723, 6.666, 20.474], [9.229, 6.684, 16.811], [7.845, 2.981, 18.388], [8.899, 4.871, 18.735], [2.677, 10.229, 18.305], [10.499, 10.162, 20.664], [5.164, 2.114, 14.97], [6.2, 3.146, 17.206], [5.247, 10.162, 20.668], [6.723, 6.661, 22.049], [2.764, 1.416, 22.432], [5.576, 8.411, 22.481], [2.817, 6.736, 18.312], [9.386, 1.413, 20.948], [3.68, 4.915, 18.861], [2.721, 3.167, 20.472], [7.974, 6.666, 20.463], [7.83, 6.71, 18.302], [4.072, 1.449, 18.784], [2.764, 8.415, 22.43], [4.136, 8.412, 20.958], [9.152, 8.842, 15.0], [2.324, 0.652, 14.732], [5.576, 4.912, 22.481], [8.015, 8.414, 22.417], [1.326, 10.5, 16.493], [10.582, 1.519, 17.345], [5.928, 3.302, 13.529], [0.322, 8.411, 22.478], [5.247, 3.162, 20.668], [1.191, 7.616, 15.591], [6.723, 10.161, 22.05], [9.387, 8.412, 20.947], [1.486, 1.346, 18.724], [6.69, 1.212, 18.536], [9.134, 8.408, 18.735], [5.248, 6.661, 20.666], [4.134, 4.912, 20.959], [2.721, 10.168, 20.474], [1.174, 3.292, 17.176], [3.552, 0.395, 13.013], [3.664, 2.889, 15.433], [6.941, 10.415, 16.344], [1.13, 5.816, 17.96], [5.003, 8.413, 17.797], [3.872, 8.668, 16.0], [2.446, 2.754, 14.359], [0.722, 5.132, 15.059], [8.329, 10.24, 15.477], [9.166, 3.06, 16.889], [6.188, 4.688, 15.019], [0.627, 0.414, 13.789], [0.932, 3.786, 14.095], [0.502, 4.71, 11.548], [4.322, 9.7, 13.622], [2.66, 3.442, 12.811]]}, "run_times": ["melt and quench of 2 cells with the learned potential PET-MAD, 64 runs (160 atoms): 2,552 to 5,423 s each on 4 vCPUs (AMD EPYC, Intel Xeon).", "r²SCAN relaxation, 127 runs (160 atoms): 100 to 763 s each on 16 vCPUs (AMD EPYC, Intel Xeon).", "HSE06 single point, 4 runs (160 atoms): 381 to 795 s each on 16 vCPUs (AMD EPYC, Intel Xeon)."]}